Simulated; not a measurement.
{"formula": "LuAl3C3", "space_group": "P6_3/mmc", "property": "infrared spectrum", "method": {"name": "r²SCAN, from the harmonic vibrations at Γ and the Born charges", "program": "dft", "known_error": "In our tests of r²SCAN on 200 measured infrared and Raman lines of 41 crystals, half of the frequencies were within 1.6% and nine in ten within 7%, soft ones worst, but no intensity was compared with a measurement."}, "notes": ["By symmetry, the optical modes are 2A1g + 2E1g + 4E2g, seen in Raman spectra alone; 4A2u + 4E1u, seen in infrared spectra alone; and 4B1g + 3B2u + 3E2u, seen in neither.", "Only a few kinds of bond are examined in naming a mode's motion, so it may also stretch others.", "The lines are at their harmonic, transverse frequencies. Stability away from Γ wasn't calculated. Intensities are areas, averaged over directions and for a mole of the formula as it's written. A relative one has the largest as 100, and is null where symmetry forbids the line. Brackets give the direction of the field that is absorbed. Only the main shares of the kinetic energy are given."], "caution": "Some of these results are doubtful; see the notes after them.", "values": {"infrared_active_lines": 8, "strongest_line_cm-1": null}, "structure": {"cell": {"a": 3.388, "c": 17.041}, "sites": [["Lu", "2a", 0, 0, 0], ["Al", "2c", "1/3", "2/3", 0.25], ["Al", "4f", "1/3", "2/3", 0.6323], ["C", "2d", "1/3", "2/3", 0.75], ["C", "4f", "1/3", "2/3", 0.0906]], "relaxed_in": "r²SCAN", "starting_structure": "a calculated one from the Materials Project"}, "ground_state": {"method": "r²SCAN", "program": "dft", "energy_above_hull_meV_per_atom": 0, "magnetic_order": "none"}, "notes_on_the_results": {"notes": ["In r²SCAN the gap is only 0.28 eV, under the 0.3 eV that we ask of an infrared spectrum. So the spectrum's numbers are only as calculated, and none but the number of lines counts as a value.", "The Born charges, as means over directions and each element's atoms, are 3.81 for Lu, 2.54 for Al and −3.81 for C. A line's dipole needn't follow from the mean Born charges, since their principal values run from 2.17 to 3.95 for Al and from −4.60 to −2.68 for C.", "The polar mode at 59 cm⁻¹ is so soft that a small error in the forces would move it far.", "The remaining notes are on the crystal's structure and ground state.", "In r²SCAN, a gap as narrow as this crystal's is often half the real one, or less."]}, "run_times": {"this_property": ["r²SCAN DFPT Γ-point phonons, permittivity and Born charges with their ground state (14 atoms, 162 k-points, 507-point k-mesh for the density and further k-points of its own for the field's response): 65 s on 16 vCPUs (AMD EPYC).", "r²SCAN DFPT Γ-point phonons with their ground state (14 atoms, 675 k-points): 43 s on 16 vCPUs (AMD EPYC).", "Together these used 29 vCPU-minutes."]}}